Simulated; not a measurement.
{"material": "Pd2Be", "structure_type": "space group I4/mmm", "space_group": "I4/mmm (139)", "method": "Plane-wave PAW DFT, on a perfect, fully ordered crystal. r²SCAN, PBEsol and RPBE each relaxed it at 0 K within its space group, and searched its primitive cell for a lower electronic or magnetic state. Each keeps its own lattice. The main method is r²SCAN, whose lattice and moments any further method takes, with no such search. Spin–orbit coupling is left out unless it's named. The linearised Boltzmann equation was solved with harmonic phonons and their couplings from density-functional perturbation theory. It leaves out thermal expansion, anharmonicity, defects, and scattering by other electrons or by spins. A mean resistivity is that of the mean conductivity. A mean free path is the Fermi surface's ρλ over the resistivity, unless it's weighted by the current.", "lab_check": "This method missed its lab check. At room temperature the main method differed from the measured phonon-limited resistivities of 10 compounds by a factor of 1.6 on average (7 too low). Studies of one compound can differ by 70%. It differed from 16 less certain values, most of which include defects' resistance, by a factor of 1.9 on average (15 too low).", "conventional_cell_by_method": {"r²SCAN": {"a_A": 2.7541, "c_A": 9.7928}, "PBEsol": {"a_A": 2.7384, "c_A": 9.7072}, "RPBE": {"a_A": 2.797, "c_A": 9.9427}}, "primitive_cell_in_r²SCAN": {"vectors_A": [[-1.377, 1.377, 4.8964], [1.377, -1.377, 4.8964], [1.377, 1.377, -4.8964]], "fractional_sites": [["Pd", 0.3563, 0.3563, 0.0], ["Pd", 0.6437, 0.6437, 0.0], ["Be", 0.0, 0.0, 0.0]]}, "by_method": {"r²SCAN": {"resistivity_uohm_cm": {"295 K": {"along a": 2.92, "along c": 4.77, "mean": 3.35}, "373 K": {"along a": 3.82, "along c": 6.25, "mean": 4.39}, "673 K": {"along a": 7.21, "along c": 11.8, "mean": 8.29}}, "at_295_K": {"mean_free_path_nm": {"along a": 29.7, "along c": 21.0}, "current_weighted_mean_free_path_nm": {"along a": 32.5, "along c": 22.6}}, "on_the_0_K_Fermi_surface": {"electron_phonon_coupling": 0.167, "transport_coupling": {"along a": 0.149, "along c": 0.185}, "log_mean_phonon_meV": 20.1, "squared_plasma_energy_eV2": {"along a": 54.6, "along c": 43.7}}}, "PBEsol": {"resistivity_uohm_cm": {"295 K": {"along a": 2.99, "along c": 5.23, "mean": 3.49}, "373 K": {"along a": 3.87, "along c": 6.76, "mean": 4.52}, "673 K": {"along a": 7.16, "along c": 12.4, "mean": 8.34}}, "at_295_K": {"mean_free_path_nm": {"along a": 27.1, "along c": 19.2}, "current_weighted_mean_free_path_nm": {"along a": 30.3, "along c": 21.1}}, "on_the_0_K_Fermi_surface": {"electron_phonon_coupling": 0.173, "transport_coupling": {"along a": 0.165, "along c": 0.21}, "log_mean_phonon_meV": 19.1, "squared_plasma_energy_eV2": {"along a": 53.8, "along c": 40.6}}}, "RPBE": {"resistivity_uohm_cm": {"295 K": {"along a": 3.27, "along c": 5.36, "mean": 3.76}, "373 K": {"along a": 4.27, "along c": 6.99, "mean": 4.91}, "673 K": {"along a": 8.02, "along c": 13.1, "mean": 9.22}}, "at_295_K": {"mean_free_path_nm": {"along a": 27.3, "along c": 19.3}, "current_weighted_mean_free_path_nm": {"along a": 29.9, "along c": 20.9}}, "on_the_0_K_Fermi_surface": {"electron_phonon_coupling": 0.166, "transport_coupling": {"along a": 0.147, "along c": 0.181}, "log_mean_phonon_meV": 19.0, "squared_plasma_energy_eV2": {"along a": 48.6, "along c": 38.4}}}, "r²SCAN with spin–orbit coupling": {"resistivity_uohm_cm": {"295 K": {"along a": 2.97, "along c": 4.84, "mean": 3.41}, "373 K": {"along a": 3.9, "along c": 6.35, "mean": 4.48}, "673 K": {"along a": 7.37, "along c": 12.0, "mean": 8.46}}, "at_295_K": {"mean_free_path_nm": {"along a": 29.4, "along c": 20.8}, "current_weighted_mean_free_path_nm": {"along a": 32.0, "along c": 22.5}}, "on_the_0_K_Fermi_surface": {"electron_phonon_coupling": 0.168, "transport_coupling": {"along a": 0.15, "along c": 0.186}, "log_mean_phonon_meV": 20.1, "squared_plasma_energy_eV2": {"along a": 53.7, "along c": 42.8}}}}, "mean_resistivity_at_295_K": {"range_across_methods_as_percent_of_their_mean": 12.0, "over_copper's_in_the_same_functional": {"r²SCAN": 2.02, "PBEsol": 2.15, "RPBE": 2.02, "r²SCAN with spin–orbit coupling": 2.06}}, "convergence_in_r²SCAN_at_295_K": {"meshes": {"electrons": [30, 30, 30], "phonons": [5, 5, 5], "scattering": [20, 20, 20]}, "compared_with": {"electrons": [42, 42, 42], "phonons": [7, 7, 7], "scattering": [28, 28, 28]}, "largest_change_of_the_resistivity_along_an_axis_percent": 0.0}, "run_times": ["r²SCAN relaxation of the crystal, with a search for lower electronic states, in the DFT code (3 atoms): 182 s on 32 vCPUs (AMD EPYC).", "PBEsol relaxation of the crystal, with a search for lower electronic states, in the DFT code (3 atoms): 533 s on 32 vCPUs (Intel Xeon).", "RPBE relaxation of the crystal, with a search for lower electronic states, in the DFT code (3 atoms): 104 s on 32 vCPUs (AMD EPYC).", "r²SCAN phonons and phonon-limited resistivity, in the DFT code (3 atoms): 1,846 s on 32 vCPUs (Intel Xeon).", "PBEsol phonons and phonon-limited resistivity, in the DFT code (3 atoms): 527 s on 32 vCPUs (AMD EPYC).", "RPBE phonons and phonon-limited resistivity, in the DFT code, 2 runs (3 atoms): 561 to 1,635 s each on 32 vCPUs (AMD EPYC, AMD EPYC 9755).", "r²SCAN with spin–orbit coupling phonons and phonon-limited resistivity, in the DFT code (3 atoms): 14,933 s on 32 vCPUs (Intel Xeon).", "r²SCAN phonons and phonon-limited resistivity, in the DFT code, 2 runs (3 atoms): 105 to 475 s each on one H100.", "PBEsol phonons and phonon-limited resistivity, in the DFT code (3 atoms): 72 s on one H100.", "r²SCAN with spin–orbit coupling phonons and phonon-limited resistivity, in the DFT code (3 atoms): 459 s on one H100."]}